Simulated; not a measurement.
{"formula": "Ti4Fe3Co", "space_group": "Pmmm", "property": "plasma frequency and Fermi velocity", "method": {"name": "r²SCAN", "program": "The DFT code and BoltzTraP2 26.3.1", "known_error": "In our tests on 28 metals, its plasma frequencies missed the measured ones by 13% in the median and were mostly too high, most of all in the magnets Fe and FeSn, at 1.7 and 2.6 times the measured."}, "notes": ["BoltzTraP2 interpolated the bands from 336 irreducible k-points. The sums over the Fermi surface are at 300 K, without spin–orbit coupling. The plasma frequency is Drude's, unscreened. All electrons are taken to have one mean free path λ, which isn't calculated. Correlations that make electrons heavier are left out.", "These are the figures of the magnetic order that is given, and can change much with that order.", "The remaining notes are on the crystal's structure and ground state.", "r²SCAN puts the magnetic metals Cr, Fe and Co too low in energy beside many of their compounds, so one that has been made can seem unstable, most of all where that element is among its competing phases.", "r²SCAN can give a metal moments that are too large, or that the real one lacks, and can choose the wrong order."], "values": {"plasma_frequency_eV": 4.16, "rms_fermi_velocity_1e5_m_per_s": 4.45, "resistivity_times_mean_free_path_1e-16_ohm_m2": 13.6, "lowest_plasma_frequency_eV": 3.88, "highest_plasma_frequency_eV": 4.44, "resistivity_times_mean_free_path_along_best_axis_1e-16_ohm_m2": 12.2, "resistivity_times_mean_free_path_along_worst_axis_1e-16_ohm_m2": 14.9, "spin_polarisation_of_current_percent": 37}, "structure": {"cell": {"a": 2.959, "b": 4.207, "c": 8.403}, "sites": [["Ti", "1a", 0, 0, 0], ["Ti", "1c", 0, 0, 0.5], ["Ti", "2r", 0, 0.5, 0.2473], ["Fe", "1f", 0.5, 0.5, 0], ["Fe", "2s", 0.5, 0, 0.251], ["Co", "1h", 0.5, 0.5, 0.5]], "relaxed_in": "r²SCAN", "starting_structure": "a calculated one from the Alexandria database"}, "ground_state": {"method": "r²SCAN", "program": "dft", "energy_above_hull_meV_per_atom": 9, "magnetic_order": "ferrimagnetic"}, "notes_on_the_results": {"notes": ["The plasma frequency is 4.44 eV along b, 4.14 along c and 3.88 along a, with a root mean square of 4.16.", "The resistivity times λ is 12.2 × 10⁻¹⁶ Ω m² along b, 14.1 along c and 14.9 along a, with a harmonic mean of 13.6.", "The mean plasma frequency is 3.43 eV for the majority spin and 2.34 eV for the minority spin, which add in squares. In these sums the two spins have 0.33 and 0.11 states per eV and atom, with root-mean-square velocities of 4.23 and 5.07 × 10⁵ m/s. With one relaxation time, the current's spin polarisation is 37%, in favour of the majority spin."]}, "run_times": {"this_property": ["r²SCAN single point with band energies, 3 runs (8 atoms, 840 k-points, spin-polarised): from 27 s (bands at 138 k-points) to 40 s (bands at 320 k-points) on 16 vCPUs (Intel Xeon), summing to 1.7 min.", "BoltzTraP2, band interpolation and Boltzmann transport, 2 runs (8 atoms): 8 s (15 bands, 138 irreducible k-points) and 8 s (16 bands, 336 irreducible k-points) on 4 vCPUs (AMD EPYC).", "Together these used 28 vCPU-minutes."]}}